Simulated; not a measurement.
{"material": "amorphous Ga₂Si₂O₇ on monolayer WSe₂", "family": "amorphous insulators on monolayer channels", "design": {"channel": "WSe2", "host": "Ga", "guest": "Si", "share": 0.5, "nitrogen": 0}, "what": "one periodic stack of amorphous Ga₂Si₂O₇ and monolayer WSe₂, with two interfaces", "formula": "Ga26W12H8O95Se24Si26", "method": "A stack is periodic, with one perfect trigonal prismatic sheet of 12 formula units between the two faces of a film of the insulator. The film was melted and quenched alone by the learned potential PET-MAD, with every mass set to 25 u, and four hydrogens on each face, which extra anions balance (two H₂O in an oxide). Restraints kept it within 21 Å, the anions apart, and each hydrogen on an anion near its face. That potential, with D3's dispersion, laid the sheet on the film and set the stack's height. Then r²SCAN+rVV10 relaxed its atoms for up to about eight steps at Γ, and r²SCAN at one other k-point lined up the sheet and the film's middle by the potentials at their atoms. The insulator's edges are medians over 6 cells of the glass alone, which PET-MAD quenched and r²SCAN relaxed. They are from PBE0 with 1/ε∞ of exact exchange, in one snapshot of PET-MAD's zero-point and 300 K vibrations. The sheet is cut from the 2H crystal, as r²SCAN+rVV10 relaxes that. Its edges are the free sheet's in HSE06, each moved as spin–orbit coupling moves r²SCAN's. The code is our DFT code, but for the crystal, the spin–orbit shifts and the glass's ε∞, which are VASP's.", "check_against_measurements": {"summary": "This method failed its check, against 20 barriers for holes by photoemission on MoS₂ and WS₂ of one or more layers. A change of insulator was 1.31 eV off (root mean square), where 0.5 was allowed and predicting no change gives 1.28. The values were 1.0 eV off, and the worst, one each of TiO₂ and ZnO, 2.5 eV. Three changes of channel on silica were 0.95 eV off, against 0.57. Six conduction edges by internal photoemission were from 0.4 eV too low to 1.4 eV too high. These figures are from before hydrogen was tethered to the anions in the melt. The channel's gap, which the barrier for electrons subtracts, is unchecked, as are the density, the permittivity and the bonds.", "properties": {}}, "caveats": ["The barriers rest on the dipoles of the film's faces, which the potential and the assumed amount of hydrogen set, and the standard errors leave that out. The potential feels no long-range field, and nothing keeps a film unpolarised. So a stack's barriers are for the film's middle, between faces whose own can differ by 2 eV. An insulator that is grown on a sheet may meet it quite differently, and its screening of the sheet's gap isn't included.", "A stack has a gap if r²SCAN gives it over 0.3 eV at its one k-point. The others are averaged in, and the mean is unsound if they are the majority.", "By our own rule, a cell is partly crystallised if its cations' strongest Bragg peak is over half a perfect crystal's. Glassy ones have 0.15 to 0.4 of it, and some lie between.", "The hybrid's gaps of these glasses can miss those of real films by about 2 eV either way. Silica's is 9.9 eV against a measured 8.9 (Afanas'ev and Stesmans, 2000).", "The quick quench leaves defects in some films, such as molecules of water, or silicon with under four anions."], "against_photoemission": "This very pair wasn't compared. In the check's SiO₂ on multilayer WSe₂, the insulator's conduction edge over the channel's valence edge is 0.41 eV below one group's measured value. This design may miss by another amount.", "this_stack": {"electron_barrier_ev": 0.277, "hole_barrier_ev": 4.797, "r2scan_gap_at_one_k_point_ev": 1.669}, "mean_of_all_stacks": {"electron_barrier_ev": 0.275, "hole_barrier_ev": 4.8, "percent_with_a_gap": 100.0}, "partly_crystallised": false, "strongest_bragg_peak_of_the_cations": 0.196, "closest_pair_across_without_hydrogen": {"atoms": "Se–O", "angstrom": 2.92}, "hydrogens_on_no_anion": 0, "oxygens_with_two_or_more_hydrogens": 0, "silicons_with_under_four_anions": 0, "quench_ps": 13.8, "structure_from_learned_potential": {"lattice_angstrom": [[11.424, 0.0, 0.0], [-5.712, 9.894, 0.0], [0.0, 0.0, 27.103]], "sites_fractional": [["W", 0.1445, 0.6633, 0.059], ["Se", 0.8123, 0.3293, 0.9973], ["Se", 0.8094, 0.3273, 0.1191], ["W", 0.3101, 0.996, 0.0591], ["Se", 0.978, 0.6627, 0.9974], ["Se", 0.9772, 0.6631, 0.1197], ["W", 0.1454, 0.1627, 0.0595], ["Se", 0.8109, 0.8296, 0.9974], ["Se", 0.8111, 0.8295, 0.12], ["W", 0.3109, 0.4955, 0.0589], ["Se", 0.9795, 0.163, 0.9982], ["Se", 0.9775, 0.1627, 0.1206], ["W", 0.4769, 0.8292, 0.0596], ["Se", 0.1452, 0.4966, 0.9976], ["Se", 0.1443, 0.4964, 0.1203], ["W", 0.4769, 0.3289, 0.0591], ["Se", 0.1447, 0.9968, 0.9974], ["Se", 0.1439, 0.9953, 0.1207], ["W", 0.6446, 0.6622, 0.0589], ["Se", 0.3111, 0.3294, 0.9976], ["Se", 0.3116, 0.3298, 0.1208], ["W", 0.8115, 0.9963, 0.0591], ["Se", 0.4782, 0.6632, 0.9981], ["Se", 0.4774, 0.662, 0.1199], ["W", 0.6433, 0.1627, 0.058], ["Se", 0.3116, 0.8296, 0.9978], ["Se", 0.3107, 0.8298, 0.1208], ["W", 0.8111, 0.4956, 0.0586], ["Se", 0.4755, 0.163, 0.9974], ["Se", 0.478, 0.1624, 0.1203], ["W", 0.9782, 0.8299, 0.0586], ["Se", 0.644, 0.4951, 0.9975], ["Se", 0.645, 0.4956, 0.1202], ["W", 0.9785, 0.3296, 0.0589], ["Se", 0.6431, 0.994, 0.9983], ["Se", 0.6445, 0.998, 0.1197], ["Si", 0.6143, 0.356, 0.4011], ["O", 0.3171, 0.5917, 0.5717], ["Si", 0.2294, 0.0355, 0.2933], ["O", 0.4875, 0.2945, 0.3601], ["Si", 0.6484, 0.2064, 0.7303], ["Si", 0.916, 0.5297, 0.523], ["Ga", 0.5646, 0.2605, 0.8726], ["O", 0.666, 0.3227, 0.2661], ["O", 0.4948, 0.1696, 0.7429], ["Si", 0.4235, 0.2337, 0.778], ["O", 0.182, 0.6293, 0.4282], ["Ga", 0.4616, 0.5711, 0.5622], ["O", 0.9291, 0.5159, 0.5829], ["O", 0.7091, 0.8897, 0.3887], ["O", 0.6816, 0.2418, 0.6732], ["Si", 0.6342, 0.9522, 0.7789], ["Ga", 0.6444, 0.5209, 0.8109], ["O", 0.1802, 0.8801, 0.279], ["O", 0.9852, 0.0439, 0.435], ["O", 0.0968, 0.066, 0.5203], ["O", 0.8731, 0.2207, 0.6079], ["O", 0.6232, 0.8415, 0.2088], ["O", 0.2487, 0.2912, 0.3478], ["O", 0.5203, 0.4779, 0.8646], ["O", 0.5537, 0.7998, 0.4916], ["O", 0.2223, 0.7446, 0.6266], ["Si", 0.2455, 0.7839, 0.291], ["O", 0.9415, 0.4789, 0.6737], ["O", 0.5619, 0.7156, 0.3024], ["O", 0.6869, 0.2688, 0.5807], ["O", 0.1123, 0.337, 0.2613], ["O", 0.6325, 0.044, 0.5195], ["Ga", 0.3129, 0.6474, 0.6399], ["O", 0.8964, 0.4737, 0.2159], ["O", 0.94, 0.1837, 0.5005], ["O", 0.4093, 0.5688, 0.8006], ["O", 0.9863, 0.9673, 0.6241], ["Si", 0.6168, 0.1085, 0.4049], ["Si", 0.9184, 0.0189, 0.7516], ["O", 0.8267, 0.9355, 0.5164], ["O", 0.778, 0.7043, 0.8316], ["O", 0.1455, 0.6342, 0.2666], ["Ga", 0.5414, 0.208, 0.624], ["O", 0.0619, 0.7932, 0.8323], ["O", 0.7147, 0.4082, 0.8449], ["Ga", 0.1757, 0.8415, 0.5009], ["O", 0.5101, 0.8121, 0.7609], ["O", 0.1174, 0.0726, 0.2751], ["Ga", 0.8651, 0.0443, 0.394], ["Si", 0.513, 0.9203, 0.4913], ["O", 0.314, 0.3347, 0.686], ["O", 0.6222, 0.1581, 0.9034], ["O", 0.7722, 0.9464, 0.7783], ["O", 0.1043, 0.2109, 0.6029], ["O", 0.9955, 0.6618, 0.3817], ["O", 0.8023, 0.0685, 0.903], ["O", 0.7701, 0.5944, 0.7557], ["O", 0.4936, 0.4802, 0.5105], ["O", 0.1663, 0.464, 0.6439], ["O", 0.9366, 0.1398, 0.3343], ["Ga", 0.5252, 0.2065, 0.3033], ["Si", 0.3736, 0.6694, 0.77], ["O", 0.8126, 0.2388, 0.8367], ["Si", 0.201, 0.5064, 0.4066], ["O", 0.7593, 0.495, 0.5092], ["O", 0.3636, 0.8657, 0.5183], ["O", 0.3149, 0.1561, 0.6164], ["O", 0.1909, 0.8639, 0.4357], ["Ga", 0.3332, 0.9034, 0.5866], ["Si", 0.3789, 0.3112, 0.6382], ["O", 0.596, 0.4606, 0.4343], ["Si", 0.8219, 0.4319, 0.2693], ["O", 0.1885, 0.4984, 0.3483], ["O", 0.5957, 0.1237, 0.3441], ["O", 0.2646, 0.1757, 0.766], ["O", 0.6594, 0.0758, 0.7436], ["O", 0.6037, 0.2295, 0.4311], ["O", 0.4927, 0.0292, 0.6121], ["Si", 0.1539, 0.7385, 0.3995], ["O", 0.3395, 0.519, 0.4274], ["Ga", 0.9196, 0.7549, 0.7831], ["Si", 0.8509, 0.5952, 0.3552], ["O", 0.3759, 0.133, 0.2679], ["O", 0.422, 0.1775, 0.8345], ["Ga", 0.0916, 0.4723, 0.2949], ["Ga", 0.6748, 0.7515, 0.3512], ["O", 0.8961, 0.3576, 0.3005], ["Ga", 0.9348, 0.1077, 0.6335], ["O", 0.0731, 0.3649, 0.4286], ["Ga", 0.0361, 0.6374, 0.6316], ["Ga", 0.5505, 0.8463, 0.2684], ["Si", 0.9693, 0.0574, 0.4935], ["O", 0.7766, 0.1514, 0.3975], ["O", 0.3964, 0.8513, 0.2696], ["O", 0.769, 0.3438, 0.7588], ["O", 0.1949, 0.9248, 0.5619], ["O", 0.9556, 0.4204, 0.5014], ["O", 0.8632, 0.5731, 0.2965], ["O", 0.9429, 0.8896, 0.7371], ["Si", 0.3796, 0.4721, 0.8494], ["Si", 0.709, 0.1099, 0.8703], ["O", 0.3154, 0.6061, 0.7147], ["Si", 0.1737, 0.2374, 0.7889], ["Si", 0.6442, 0.8174, 0.6265], ["O", 0.7014, 0.0405, 0.2762], ["Si", 0.6871, 0.8004, 0.5122], ["O", 0.0245, 0.1015, 0.7964], ["O", 0.929, 0.0974, 0.7019], ["O", 0.6082, 0.9858, 0.8349], ["O", 0.7337, 0.9751, 0.6118], ["Ga", 0.2199, 0.4163, 0.7019], ["O", 0.4921, 0.7717, 0.639], ["Ga", 0.1449, 0.0636, 0.5847], ["O", 0.7138, 0.6919, 0.4841], ["Si", 0.3155, 0.219, 0.3775], ["O", 0.0276, 0.6914, 0.7458], ["O", 0.7725, 0.6746, 0.3649], ["Si", 0.0333, 0.3399, 0.4862], ["O", 0.92, 0.688, 0.6586], ["O", 0.6329, 0.7309, 0.5702], ["O", 0.3695, 0.4073, 0.5947], ["O", 0.2582, 0.0681, 0.354], ["Ga", 0.1049, 0.2041, 0.3071], ["O", 0.1833, 0.379, 0.5126], ["O", 0.7193, 0.7733, 0.6649], ["Ga", 0.8991, 0.8329, 0.6684], ["O", 0.7579, 0.4362, 0.374], ["Si", 0.8262, 0.3772, 0.816], ["Ga", 0.8336, 0.3516, 0.6259], ["O", 0.2487, 0.782, 0.3509], ["O", 0.2702, 0.695, 0.8025], ["Ga", 0.1025, 0.6627, 0.8002], ["O", 0.518, 0.9703, 0.4338], ["O", 0.3328, 0.5316, 0.8956], ["O", 0.511, 0.3933, 0.7723], ["Ga", 0.8712, 0.5577, 0.7136], ["O", 0.0204, 0.6806, 0.5084], ["Ga", 0.6917, 0.1029, 0.5809], ["O", 0.2521, 0.3191, 0.8389], ["O", 0.1407, 0.3376, 0.758], ["O", 0.5357, 0.3557, 0.6443], ["Ga", 0.7924, 0.1756, 0.3246], ["O", 0.9737, 0.4998, 0.8232], ["Ga", 0.1932, 0.3897, 0.585], ["Ga", 0.3283, 0.3892, 0.4678], ["O", 0.3207, 0.2445, 0.4362], ["Si", 0.6494, 0.531, 0.487], ["H", 0.981, 0.5588, 0.2178], ["H", 0.6393, 0.7667, 0.2112], ["H", 0.1951, 0.3739, 0.2425], ["H", 0.763, 0.0376, 0.2524], ["H", 0.1369, 0.8848, 0.8305], ["H", 0.7906, 0.7294, 0.8659], ["H", 0.8812, 0.0811, 0.8854], ["H", 0.251, 0.5338, 0.8897]]}, "structure_after_r2scan": {"lattice_angstrom": [[11.424, 0.0, 0.0], [-5.712, 9.894, 0.0], [0.0, 0.0, 27.103]], "sites_fractional": [["W", 0.1044, 0.6436, 0.0668], ["Se", 0.7713, 0.3099, 0.0047], ["Se", 0.768, 0.3077, 0.1276], ["W", 0.2705, 0.9768, 0.0671], ["Se", 0.9378, 0.6432, 0.0048], ["Se", 0.9371, 0.6451, 0.1274], ["W", 0.1051, 0.1432, 0.0679], ["Se", 0.7701, 0.8105, 0.0047], ["Se", 0.7725, 0.8103, 0.1274], ["W", 0.2712, 0.4767, 0.0669], ["Se", 0.9399, 0.1433, 0.0066], ["Se", 0.9365, 0.143, 0.129], ["W", 0.4366, 0.8097, 0.0678], ["Se", 0.1044, 0.4766, 0.0053], ["Se", 0.1047, 0.4766, 0.1283], ["W", 0.4374, 0.3102, 0.0674], ["Se", 0.1055, 0.9786, 0.0051], ["Se", 0.1038, 0.9754, 0.129], ["W", 0.6041, 0.6432, 0.0668], ["Se", 0.2706, 0.3093, 0.0058], ["Se", 0.2713, 0.3108, 0.1293], ["W", 0.7698, 0.9766, 0.0669], ["Se", 0.4376, 0.6445, 0.0058], ["Se", 0.4372, 0.6424, 0.1288], ["W", 0.6029, 0.1431, 0.0659], ["Se", 0.2712, 0.8103, 0.0056], ["Se", 0.2698, 0.81, 0.1291], ["W", 0.7706, 0.4761, 0.0665], ["Se", 0.4357, 0.1439, 0.0052], ["Se", 0.4378, 0.1432, 0.1286], ["W", 0.9384, 0.8112, 0.0659], ["Se", 0.6033, 0.4759, 0.0051], ["Se", 0.6054, 0.4773, 0.1287], ["W", 0.9372, 0.31, 0.067], ["Se", 0.6011, 0.974, 0.0057], ["Se", 0.6037, 0.9789, 0.1283], ["Si", 0.6275, 0.3581, 0.3977], ["O", 0.3293, 0.5966, 0.5682], ["Si", 0.2385, 0.0397, 0.2912], ["O", 0.5001, 0.2964, 0.3574], ["Si", 0.6547, 0.2111, 0.7253], ["Si", 0.9259, 0.5337, 0.5213], ["Ga", 0.552, 0.2972, 0.8663], ["O", 0.6773, 0.3253, 0.2636], ["O", 0.5051, 0.1957, 0.7242], ["Si", 0.4336, 0.2437, 0.766], ["O", 0.1789, 0.6251, 0.4252], ["Ga", 0.4741, 0.5778, 0.5572], ["O", 0.9417, 0.5216, 0.5812], ["O", 0.7416, 0.8913, 0.3973], ["O", 0.7039, 0.2392, 0.6688], ["Si", 0.6344, 0.9638, 0.7856], ["Ga", 0.6538, 0.5257, 0.8009], ["O", 0.1848, 0.8827, 0.2785], ["O", 0.0124, 0.0665, 0.4348], ["O", 0.1093, 0.0746, 0.5214], ["O", 0.9002, 0.2308, 0.6039], ["O", 0.6227, 0.8316, 0.2132], ["O", 0.2654, 0.3002, 0.3447], ["O", 0.5162, 0.4441, 0.8642], ["O", 0.5641, 0.8012, 0.4874], ["O", 0.2369, 0.7497, 0.6235], ["Si", 0.2543, 0.7901, 0.2892], ["O", 0.9622, 0.4866, 0.6711], ["O", 0.5558, 0.7303, 0.3129], ["O", 0.7106, 0.2722, 0.5765], ["O", 0.1222, 0.3405, 0.2582], ["O", 0.6469, 0.0457, 0.515], ["Ga", 0.329, 0.6545, 0.6363], ["O", 0.916, 0.4703, 0.2153], ["O", 0.9482, 0.1877, 0.5019], ["O", 0.4194, 0.5683, 0.807], ["O", 0.002, 0.9741, 0.6246], ["Si", 0.6284, 0.1109, 0.4018], ["Si", 0.9166, 0.0218, 0.7511], ["O", 0.8403, 0.9387, 0.5123], ["O", 0.7667, 0.7059, 0.8243], ["O", 0.1612, 0.6419, 0.2636], ["Ga", 0.5638, 0.2112, 0.6198], ["O", 0.0497, 0.7793, 0.8336], ["O", 0.7227, 0.4276, 0.8373], ["Ga", 0.1875, 0.8438, 0.499], ["O", 0.5196, 0.815, 0.77], ["O", 0.1284, 0.0786, 0.2728], ["Ga", 0.8876, 0.055, 0.393], ["Si", 0.5246, 0.9226, 0.4874], ["O", 0.3539, 0.3576, 0.6819], ["O", 0.5981, 0.1904, 0.9008], ["O", 0.7772, 0.9672, 0.7811], ["O", 0.1254, 0.2188, 0.6052], ["O", 0.0003, 0.6736, 0.3799], ["O", 0.7692, 0.101, 0.9174], ["O", 0.7829, 0.5993, 0.7488], ["O", 0.5046, 0.4873, 0.5054], ["O", 0.1925, 0.4733, 0.6438], ["O", 0.953, 0.1445, 0.3329], ["Ga", 0.5363, 0.2063, 0.2997], ["Si", 0.3847, 0.6694, 0.7749], ["O", 0.8006, 0.2451, 0.8386], ["Si", 0.2016, 0.5043, 0.4037], ["O", 0.769, 0.4985, 0.5077], ["O", 0.3765, 0.8698, 0.5153], ["O", 0.332, 0.1631, 0.6142], ["O", 0.2012, 0.8662, 0.4339], ["Ga", 0.3476, 0.9098, 0.5836], ["Si", 0.4045, 0.3214, 0.6329], ["O", 0.6106, 0.4634, 0.431], ["Si", 0.8339, 0.4321, 0.2671], ["O", 0.1835, 0.4894, 0.3459], ["O", 0.6064, 0.1262, 0.3417], ["O", 0.2719, 0.1793, 0.7572], ["O", 0.6408, 0.075, 0.7471], ["O", 0.6177, 0.2329, 0.4286], ["O", 0.5072, 0.0333, 0.6078], ["Si", 0.1585, 0.7401, 0.3972], ["O", 0.3425, 0.5222, 0.4248], ["Ga", 0.9239, 0.7569, 0.7808], ["Si", 0.8584, 0.5976, 0.3512], ["O", 0.3852, 0.1344, 0.2659], ["O", 0.4519, 0.1845, 0.8179], ["Ga", 0.1034, 0.4777, 0.2892], ["Ga", 0.6822, 0.7582, 0.3548], ["O", 0.907, 0.3593, 0.2993], ["Ga", 0.9527, 0.1152, 0.6333], ["O", 0.0784, 0.3625, 0.4277], ["Ga", 0.0514, 0.6454, 0.6283], ["Ga", 0.5554, 0.8525, 0.2708], ["Si", 0.9841, 0.0658, 0.4929], ["O", 0.7872, 0.1509, 0.3947], ["O", 0.4072, 0.8676, 0.2695], ["O", 0.7733, 0.3462, 0.7546], ["O", 0.2073, 0.9286, 0.5598], ["O", 0.9662, 0.4245, 0.5003], ["O", 0.8778, 0.5758, 0.2932], ["O", 0.9349, 0.8883, 0.7363], ["Si", 0.3807, 0.4559, 0.8509], ["Si", 0.6867, 0.132, 0.8755], ["O", 0.3398, 0.6135, 0.718], ["Si", 0.1807, 0.2345, 0.784], ["Si", 0.6581, 0.8237, 0.6217], ["O", 0.7135, 0.0423, 0.2759], ["Si", 0.7, 0.805, 0.5071], ["O", 0.0331, 0.1015, 0.7927], ["O", 0.9254, 0.0964, 0.7005], ["O", 0.6049, 0.998, 0.8408], ["O", 0.7504, 0.9819, 0.6078], ["Ga", 0.2535, 0.4296, 0.7013], ["O", 0.5065, 0.7793, 0.6352], ["Ga", 0.1604, 0.0699, 0.5851], ["O", 0.727, 0.6952, 0.4802], ["Si", 0.3295, 0.2255, 0.3744], ["O", 0.0415, 0.7015, 0.7455], ["O", 0.7684, 0.6658, 0.358], ["Si", 0.043, 0.3429, 0.4857], ["O", 0.9399, 0.6976, 0.6571], ["O", 0.6447, 0.7379, 0.5655], ["O", 0.3866, 0.4129, 0.5894], ["O", 0.2676, 0.0731, 0.352], ["Ga", 0.1214, 0.2138, 0.304], ["O", 0.193, 0.381, 0.5113], ["O", 0.7299, 0.7741, 0.6594], ["Ga", 0.9085, 0.8361, 0.6672], ["O", 0.7714, 0.4386, 0.3707], ["Si", 0.8256, 0.3816, 0.8128], ["Ga", 0.8539, 0.3556, 0.6239], ["O", 0.2542, 0.7809, 0.3491], ["O", 0.2731, 0.6874, 0.8052], ["Ga", 0.1091, 0.6641, 0.8005], ["O", 0.5277, 0.9718, 0.4301], ["O", 0.3438, 0.5069, 0.9012], ["O", 0.5098, 0.4064, 0.766], ["Ga", 0.8932, 0.5651, 0.7113], ["O", 0.0299, 0.6852, 0.5069], ["Ga", 0.7208, 0.1124, 0.5741], ["O", 0.2555, 0.3082, 0.8355], ["O", 0.1542, 0.3382, 0.7527], ["O", 0.5619, 0.3643, 0.6337], ["Ga", 0.8087, 0.1795, 0.3224], ["O", 0.9781, 0.4961, 0.8166], ["Ga", 0.2095, 0.3942, 0.5839], ["Ga", 0.3362, 0.3934, 0.4643], ["O", 0.3348, 0.2517, 0.4333], ["Si", 0.6606, 0.5341, 0.4835], ["H", 0.9902, 0.5628, 0.2147], ["H", 0.6429, 0.7596, 0.2167], ["H", 0.1668, 0.3514, 0.2268], ["H", 0.7675, 0.0394, 0.2488], ["H", 0.1157, 0.8691, 0.8444], ["H", 0.774, 0.7221, 0.8594], ["H", 0.862, 0.1315, 0.9093], ["H", 0.2853, 0.5447, 0.8992]]}, "definitions": "The barrier for holes is the channel's valence edge less the insulator's, and that for electrons is the insulator's conduction edge less the channel's. By our own rule, the glass's valence edge passes over one filled level for every 20 anions, which in oxides usually puts it 0.2 to 0.7 eV under the highest, and with nitrogen can put it further. Its conduction edge passes over up to as many empty levels that are spread over fewer than ten atoms.", "run_times": ["r²SCAN and HSE06 on the channel in our DFT code, 2 runs (3 to 12 atoms): 24 to 45 s each on 16 vCPUs (AMD EPYC, Intel Xeon).", "melt, quench and vibrations of the glass with PET-MAD, 6 runs (121 atoms): 2,472 to 2,570 s each on 4 vCPUs (AMD EPYC).", "r²SCAN relaxation of the glass in our DFT code, 6 runs (121 atoms): 271 to 536 s each on 16 vCPUs (AMD EPYC, Intel Xeon).", "levels of the glass in our DFT code, once with HSE06 and twice with dielectric-dependent PBE0, 6 runs (121 atoms): 306 to 722 s each on 16 vCPUs (AMD EPYC).", "melt and quench of the film with PET-MAD, 16 runs (155 atoms): 1,133 to 2,859 s each on 4 vCPUs (AMD EPYC, Intel Xeon).", "relaxation of the sheet on the film with PET-MAD and D3, 16 runs (191 atoms): 289 to 915 s each on 4 vCPUs (AMD EPYC, Intel Xeon).", "r²SCAN+rVV10 relaxation of the stack in our DFT code, 16 runs (191 atoms): 80 to 355 s each on 16 vCPUs (AMD EPYC, Intel Xeon)."]}